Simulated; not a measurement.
{"formula": "Sr4LaCo5O15", "space_group": "C2", "property": "magnetic moments under pressure", "method": {"name": "r²SCAN+U (U = 2.3 eV on Co), from cells of slightly less and more volume with the shape and atoms relaxed, at 0 K", "program": "dft", "known_error": "In our tests of r²SCAN on three strongly magnetic metals, the net moment's fall with pressure was within 12% of the measured one in two of them, but three times too small in YFe₂, and in 29 crystals whose d ln m/d ln V was 1 or more, another meta-GGA found no magnetic order in half, and typically differed by a factor of two in the rest."}, "notes": ["The remaining notes are on the crystal's structure and ground state.", "r²SCAN+U can choose the wrong magnetic order, or give one to a crystal that really has none.", "With a U, an order of the d orbitals can distort a crystal far more than it really does."], "caution": "Some of these results are doubtful; see the notes after them.", "structure": {"cell": {"a": 16.251, "b": 5.473, "c": 6.669, "beta": 105.31}, "sites": [["Sr", "4c", 0.0981, 0, 0.4041], ["Sr", "4c", 0.1987, 0.4994, 0.8022], ["La", "2a", 0, 0.4963, 0], ["Co", "2b", 0, 0.5002, 0.5], ["Co", "4c", 0.1009, 0.9986, 0.9015], ["Co", "4c", 0.2006, 0.4981, 0.3028], ["O", "2a", 0, 0.9883, 0], ["O", "4c", 0.0473, 0.2517, 0.7087], ["O", "4c", 0.0488, 0.7419, 0.7133], ["O", "4c", 0.0941, 0.502, 0.4126], ["O", "4c", 0.142, 0.2516, 0.1037], ["O", "4c", 0.1484, 0.7347, 0.1155], ["O", "4c", 0.1977, 0.9955, 0.8178], ["O", "4c", 0.248, 0.2733, 0.4957]], "relaxed_in": "r²SCAN+U (U = 2.3 eV on Co)", "starting_structure": "a calculated one from the Materials Project"}, "values": {"log_moment_slope_with_log_volume": 0.42, "hydrostatic_bulk_modulus_GPa": 144}, "ground_state": {"method": "r²SCAN+U", "program": "dft", "energy_above_hull_meV_per_atom": 46, "magnetic_order": "antiferromagnetic", "kind_of_order_is_decided_in_this_method": false}, "notes_on_the_results": {"notes": ["With 2% less and more volume (steps of 0.02 in ln V), and the shape and atoms relaxed, in the same magnetic order, the pressure changes by +3.07 and −2.70 GPa, which is a bulk modulus of 144 GPa. Each 1% of volume changes a by 0.32%, b by 0.35% and c by 0.33%, and the angles too.", "The integral of the spin density's size, which is 0.65 μB per atom, changes by −0.86% when squeezed and by +0.83% when stretched, so d ln m/d ln V is 0.42.", "Its elastic constants didn't settle whether the structure is mechanically stable, and these results are for it with its symmetry kept.", "The remaining notes are on the crystal's structure and ground state.", "The crystal's relaxation began in space group C2/m with 25 atoms in the primitive cell, and didn't keep that symmetry.", "The magnetic order is undecided, since the lowest states are too close to rank with confidence.", "The crystal comes out as a metal with its U, which suits insulators: a U favours moments, and an order of charges or orbitals that would open a gap can be missed."]}, "run_times": {"this_property": ["r²SCAN+U relaxation in a fixed cell, 7 runs (50 atoms, 168 k-points, spin-polarised): from 5.5 min (4 steps) to 10 min (8 steps) on 16 vCPUs (AMD EPYC), summing to 60 min."]}}